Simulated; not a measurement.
{"formula": "Sr4IrO6", "space_group": "R-3c", "property": "dielectric response", "method": {"name": "PBEsol+U (U = 2.5 eV on Ir) perturbation theory, at 0 K, in its magnetic order and averaged over that order's domains", "program": "dft", "known_error": "In our tests of PBEsol on magnetic insulators, nearly all with a U, the electronic permittivity was typically 17% above the measured one (17 crystals, whose mean errors ran from 5 to 40%), and the static one typically 15% off, mostly too high, and at worst by about 43% (19, many measured at room temperature), but no tested crystal had a moment on a 4d or 5d metal."}, "notes": ["The indices and the reflectance, at normal incidence, hold well below the gap and above the vibrations, and the polarisability is by Clausius and Mossotti's relation. A single permittivity is a mean over directions, and the single index and the reflectance follow from the mean electronic permittivity. The principal indices are listed lowest first, and the birefringence is their spread.", "Tensors have x along a and y in the plane of a and b, and a Born tensor is that of the atom at its site's listed position, with a row for each direction of the field. An element's sites are numbered in the structure's order.", "The listed frequencies are harmonic, at Γ and transverse, with each degenerate set given once. Stability away from Γ wasn't calculated.", "The remaining notes are on the crystal's structure and ground state.", "The ground state's two gaps alone don't show whether spin–orbit coupling has inverted the bands.", "The magnetic orders were compared without spin–orbit coupling, which is strong on Ir, and can change which is lowest.", "r²SCAN can choose the wrong magnetic order, or give one to a crystal that really has none."], "caution": "Some of these results are doubtful; see the notes after them.", "values": {"static_permittivity": 16.9, "electronic_permittivity": 6.32, "ionic_permittivity": 10.6, "refractive_index": 2.51, "principal_refractive_indices": [2.398, 2.569, 2.569], "birefringence": 0.171, "reflectance_below_the_gap": 0.186, "electronic_polarisability_Å3_per_formula_unit": 24.3, "static_permittivity_tensor": [[17.8, 0, 0], [0, 17.8, 0], [0, 0, 15.1]], "electronic_permittivity_tensor": [[6.6, 0, 0], [0, 6.6, 0], [0, 0, 5.75]], "born_charges_e": [{"site": "Sr1", "mean": 2.5, "tensor": [[1.68, 0, 0], [0, 1.68, 0], [0, 0, 4.13]]}, {"site": "Sr2", "mean": 2.64, "tensor": [[2.51, 0, 0], [0, 3.01, 0.56], [0, 0.44, 2.39]]}, {"site": "Ir", "mean": 2.75, "tensor": [[2.86, -0.14, 0], [0.14, 2.86, 0], [0, 0, 2.53]]}, {"site": "O", "mean": -2.19, "tensor": [[-1.81, 0.4, -0.35], [0.35, -2.47, 0.75], [-0.3, 0.64, -2.31]]}], "infrared_active_frequencies_cm-1": [105, 119, 122, 130, 131, 167, 179, 225, 257, 293, 324, 375, 385, 405, 443, 451, 507], "permittivity_that_each_adds": [1.18, 0.56, 0.04, 0.46, 1.97, 1.19, 0.93, 0.77, 0.01, 0.6, 0.21, 0.0, 0.9, 0.05, 0.4, 1.01, 0.28], "other_optical_frequencies_cm-1": [83, 108, 113, 113, 144, 151, 157, 158, 179, 188, 217, 219, 243, 282, 300, 341, 366, 376, 432, 451, 470, 493, 512, 542, 581], "highest_polar_longitudinal_frequency_cm-1": 551}, "structure": {"cell": {"a": 9.759, "c": 11.85}, "sites": [["Sr", "6a", 0, 0, 0.25], ["Sr", "18e", 0.3659, 0, 0.25], ["Ir", "6b", 0, 0, 0], ["O", "36f", 0.0269, 0.1846, 0.4008]], "relaxed_in": "r²SCAN", "starting_structure": "a measured one from the Crystallography Open Database"}, "ground_state": {"method": "r²SCAN", "program": "dft", "energy_above_hull_meV_per_atom": 0, "magnetic_order": "ferromagnetic", "kind_of_order_is_decided_in_this_method": false}, "notes_on_the_results": {"notes": ["Perturbation theory here doesn't take r²SCAN with spin, so the crystal was relaxed again in PBEsol+U, with a U of 2.5 eV on Ir. These results are for that crystal, and the structure that is given is the one from which it began. The new cell is 2.2% smaller, and its gap on the k-mesh is 0.32 eV.", "Of the 10.6 that the ions add to the mean permittivity, 1.97 comes from the vibration at 131 cm⁻¹ (kinetic energy 48% Ir, 38% Sr and 13% O), 1.19 from that at 167 cm⁻¹ (93% Sr) and 1.18 from that at 105 cm⁻¹ (73% Sr and 21% Ir). The polar vibrations' mean frequency, weighted by what each adds and taken over inverse squares, is 162 cm⁻¹.", "The lowest optical vibration's kinetic energy is 88% Sr and 12% O, and the highest one's 100% O.", "Spin–orbit coupling may invert the bands, and these values, which leave it out, could then be far off.", "With so narrow a gap the electronic permittivity can be far off.", "The structure's symmetry forbids piezoelectricity.", "A separate calculation in HSE06, on the structure that is given, gave a mean electronic permittivity of 4.18. HSE06 was usually the nearer to measurement in our tests on magnets, so this record's electronic permittivity and indices may be too high by more than its known error says. But with so narrow a gap HSE06's can be far off too.", "The remaining notes are on the crystal's structure and ground state.", "The magnetic order is undecided, since the lowest states are too close to rank with confidence.", "A distortion to a lower symmetry strains the crystal by up to 0.9% and shifts atoms by up to 0.04 Å, which is averaged out in the structure that is given.", "Without a U, the gap in r²SCAN of a compound with moments on an open d shell can be several times too narrow."]}, "run_times": {"this_property": ["PBEsol+U single point, 10 runs (22 atoms, spin-polarised): from 6 s (16 k-points, light settings) to 25 s (32 k-points) on 4 vCPUs (AMD EPYC), summing to 2.2 min.", "PBEsol+U single point (22 atoms, 128 k-points, spin-polarised): 49 s on 16 vCPUs (Intel Xeon).", "PBEsol+U search for the lowest filling of the orbitals, 2 runs (22 atoms, 12 k-points, spin-polarised, light settings): 6 to 62 s each on 4 vCPUs (AMD EPYC).", "PBEsol+U relaxation, 2 runs (22 atoms, spin-polarised): 70 s (128 k-points, 2 steps) and 3.2 min (54 k-points, 12 steps) on 16 vCPUs.", "PBEsol+U single point with band energies, 2 runs (22 atoms, 128 k-points, spin-polarised): 23 s (bands at 16 k-points) and 28 s (bands at 130 k-points) on 16 vCPUs (AMD EPYC).", "PBEsol+U DFPT Γ-point phonons, permittivity and Born charges with their ground state (22 atoms, 128 k-points, 360-point k-mesh for the field's response in a reduced basis, spin-polarised): 37 min on 32 vCPUs (AMD EPYC).", "Together these used 22 vCPU-hours."]}}